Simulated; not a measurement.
{"formula": "AgZnPS4", "space_group": "I-4", "property": "spin–orbit splittings at the band edges", "method": {"name": "r²SCAN with spin–orbit coupling", "program": "dft", "known_error": "In our tests on 11 semiconductors with no atom heavier than tellurium, r²SCAN's split-off energies were typically 5% under the measured ones (in Carrier and Wei, arXiv:cond-mat/0403409), while its gaps are usually too narrow, and its spin splittings have had only one test against measurement (Sakano et al., arXiv:1205.3005)."}, "notes": ["The bands, and so the gap, were made self-consistent with spin–orbit coupling, with no atom moved.", "Coordinates of k are in the reciprocal axes of the conventional cell.", "The remaining notes are on the crystal's structure and ground state.", "r²SCAN puts Cu's and Ag's filled d levels too high, so such a compound's gap is typically 0.6 to 1.1 eV too narrow, and can close."], "structure": {"cell": {"a": 5.797, "c": 9.269}, "sites": [["Ag", "2a", 0, 0, 0], ["Zn", "2b", 0, 0, 0.5], ["P", "2c", 0, 0.5, 0.25], ["S", "8g", 0.2026, 0.2693, 0.3611]], "relaxed_in": "r²SCAN", "starting_structure": "a calculated one from the Open Quantum Materials Database"}, "values": {"r²SCAN_gap_without_the_coupling_eV": 2.79, "r²SCAN_gap_with_the_coupling_eV": 2.78, "valence_top_at": "zone-boundary point k = (0.5, 0.5, 0)", "conduction_bottom_at": "zone-boundary point k = (0.5, 0.5, 0.5)", "valence_spin_splitting_meV": 0, "valence_spin_splitting_coefficient_α_eV_Å": "under 0.05", "conduction_spin_splitting_meV": 6}, "measured": ["Measured on AgZnPS4 (phase not stated): band gap 2.76 eV.", "Measured on AgZnPS4 (Pna21): band gap 2.76 eV (powder, optical gap)."], "ground_state": {"method": "r²SCAN", "program": "dft", "energy_above_hull_meV_per_atom": 0, "magnetic_order": "none"}, "notes_on_the_results": {"notes": ["Without the coupling, neither edge is a threefold level that lies clear of the other bands, so no split-off energy is given.", "Spins at the valence edge: the band's two branches lie within 1 meV of each other. Near the zone-boundary point k = (0.5, 0.5, 0) they have no splitting that is linear in k, or one with a coefficient under 0.05 eV Å. The fit gives about 0.045, which is too small to be resolved here.", "Spins at the conduction edge: the band's two branches lie 5.6 meV apart. The edge is a valley away from the k-points at which time reversal makes them meet, so it has no linear coefficient."]}, "run_times": {"this_property": ["r²SCAN+SOC single point with band energies (7 atoms, 4×4×4 k-mesh, with a search for the band edges over many further k-points): 11 s on 16 vCPUs (AMD EPYC)."]}}